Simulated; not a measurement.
{"formula": "Ag2OF2", "space_group": "C2/m", "property": "pair of antisites", "of": {"defect": "F and O on each other's sites", "charge": 0}, "method": {"name": "r²SCAN supercell, relaxed in a fixed cell", "program": "dft", "known_error": "It wasn't checked against measurement; in our tests larger cells changed it by up to 0.52 eV, and may change it by more where the two atoms aren't neighbours or leave their sites."}, "notes": ["Two nearby atoms of unlike elements, from among F and O, were exchanged in an antiferromagnetic supercell of 100 atoms that repeats every 11.4 Å, and all atoms were relaxed in the fixed cell.", "Only the neutral defect was calculated, though in a crystal with a gap a charged one may cost less.", "An element's sites are numbered in the order in which the structure lists them.", "The remaining notes are on the crystal's structure and ground state.", "Where the moments lie on non-metals, the gap in r²SCAN can be far narrower than a hybrid functional's.", "r²SCAN can choose the wrong magnetic order, or give one to a crystal that really has none."], "values": {"energy_to_exchange_two_nearby_atoms_eV": 2.4}, "structure": {"cell": {"a": 14.534, "b": 3.359, "c": 6.675, "beta": 107.65}, "sites": [["Ag", "4i", 0.1457, 0, 0.3418], ["Ag", "4i", 0.1722, 0, 0.864], ["O", "4i", 0.0021, 0, 0.5951], ["F", "4i", 0.3143, 0, 0.3796], ["F", "4i", 0.3621, 0, 0.9173]], "relaxed_in": "r²SCAN", "starting_structure": "a calculated one from the Alexandria database"}, "ground_state": {"method": "r²SCAN", "program": "dft", "energy_above_hull_meV_per_atom": 63, "magnetic_order": "antiferromagnetic"}, "notes_on_the_results": {"notes": ["The cheapest pair is F1–O (3.11 Å), whose exchange takes 2.40 eV.", "The mean distance to the atoms that were nearest to each site goes from 2.41 to 2.25 Å with O on F1's site (5 Ag) and from 1.25 to 1.48 Å with F on O's site (1 O). The only distance that shortens by 0.4 Å or more, to under 3.6 Å, is F–O, from 3.78 to 3.27 Å.", "The exchanged atoms' moments: O +0.4 μB, against +0.5 on its own site. Each is counted in a sphere whose size follows the atom's shortest bond, so part of a change can come from that. The crystal's gap in r²SCAN is 0.53 eV, and the swap leaves 1.0 empty states in it, about 0.3 eV above the valence band.", "One Ag lies 7.1 Å away, about as far as the supercell reaches, yet its bond to one F, which is 4.8 Å from the defect, goes from 2.37 to 2.54 Å. So the distortion may be that of the defect and its copies together, and a lone one's may differ. A learned potential (PET-OMat) finds the crystal itself ready to distort, which may be its own error, so DFT started from the undistorted crystal. Other minima weren't looked for, and one may be lower. Also relaxed: F1–O (3.15 Å), 0.01 eV higher; F2–O (3.66 Å), 0.13 eV higher; F2–O (3.77 Å), 0.14 eV higher. The relaxation kept any symmetry that the pair has, which may be all that stops its atoms from going back.", "The remaining notes are on the crystal's structure and ground state.", "The crystal's relaxation began in space group P-1 with 10 atoms in the primitive cell, and ended within 0.03 Å of the higher symmetry of space group C2/m."]}, "run_times": {"this_property": ["The learned potential PET-OMat, relaxations of a supercell with an antisite pair (100 atoms, 4 defect positions): 96 s on 16 vCPUs (Intel Xeon).", "r²SCAN relaxation in a fixed cell, 5 runs (100 atoms, 8 k-points, spin-polarised): from 3.3 min (7 steps) to 6.6 min (12 steps) on 16 vCPUs (AMD EPYC), summing to 24 min.", "r²SCAN single point, 6 runs (spin-polarised): from 11 s (20 atoms, 40 k-points) to 6.3 min (100 atoms, 36 k-points) on 16 vCPUs (AMD EPYC), summing to 24 min.", "Together these used 13 vCPU-hours.", "Its runs, timed or not, include those on the perfect crystal."]}}